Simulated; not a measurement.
{"property": "core-level binding energies and their shifts (XPS)", "surface": "amorphous HfO₂ with 6.7 OH per nm²", "species": "ClF3 (chlorine trifluoride), adsorbed whole. 1 of its F is bonded to 1 Hf of the surface; its Cl is bonded to 1 O of the surface. It accepts 2 hydrogen bonds.", "structure_from": "r²SCAN+rVV10 in our DFT code relaxed it, after a search with a learned potential. It's the lowest structure found in which the adsorbate stays whole, but the search also met a lower product of a reaction. In that functional it lies at -1.45 eV from the clean slab and the free adsorbate.", "series": ["Core levels after adsorption of fluorinating gases on amorphous HfO₂ with 6.7 OH per nm², changing the gas", "Core levels after adsorption of the compounds MF3 on amorphous HfO₂ with 6.7 OH per nm², changing the central atom M", "Core levels after adsorption of ClF3 on hydroxylated amorphous oxides, changing the oxide", "Core levels after adsorption of ClF3 on hydroxylated HfO₂, changing its form and face"], "slab": "The slab was cut from a glass that the learned potential PET-MAD-S 1.6 quenched from the melt, and that r²SCAN+rVV10 relaxed to zero stress. Its lower part is held, and carries three split water molecules. That potential placed the water, and annealed the slab, and r²SCAN+rVV10 then chose among several forms. Here its cell has 63 O, 28 Hf, 14 H, Cl and 3 F in all, on 1.19 nm², which makes 0.84 of the added species per nm². This is one patch of 1.2 nm² of one glass, whose sites differ from each other and from other patches'.", "definition": "A binding energy is the energy that takes one electron out of that atom's core shell, with the other electrons relaxed and the nuclei held, as in the main line of an X-ray photoelectron spectrum (XPS). It counts from the clean face's vacuum level, with the substrate's own lines held where they are on the clean face, as spectra are aligned in practice. A measured spectrum counts from the sample's Fermi level, and so lies several eV lower, so it's the distances between the lines here, the substrate's included, that compare with one. A shift is this line less the other, so that a positive one is a higher binding energy. Its initial-state part is the change in the depth of the shell's Kohn–Sham level without a hole, and its final-state part is the rest, which is negative where the hole is better screened. Satellites, multiplets and vibrations are left out.", "method": "Plane-wave PAW DFT in VASP 6.6.1, in r²SCAN, HSE06 and PBEsol, all on that one structure, with a cutoff of 450 eV, real-space projectors, Gaussian smearing of 0.05 eV, the Γ point, and the Coulomb kernel cut off across the vacuum. The PAW files are O, Hf_sv_GW, H, Cl_GW and F. Each energy is the difference of two self-consistent total energies, with and without the hole (ΔSCF). The hole is spherical and has no spin, and the rest of the core is frozen. The runs have no spin. The electron leaves the slab. Our own classical correction turns the thin slab, with a hole in every cell, into a thick solid with one hole. It treats the hole as a charge in a layered dielectric (after Komsa and Pasquarello, Phys. Rev. Lett. 110, 095505, 2013), whose permittivity is the slab's own answer to a field in r²SCAN. With a hole the bands' fillings are held, with few or no empty bands, so VASP's warnings of too few bands and of their order are expected. The energy is minimised until a step gains under 3 meV, or for at most 16 steps (twice, if those still gain over 30), in PBEsol from the ground state's orbitals, and then in each other functional from the last one's. That aims at the state which grows out of the ground state, though where the hole pulls an empty level down, electrons can drift into it. Charges are Bader's, from critic2, and count the hole's own. They're only a rough guide to a shift, since a hole makes its atom's basin swell, and the border between two atoms of one element moves easily. So a species' gain of Bader electrons overstates what the hole draws from the slab, most of all where its atom is bonded to the surface. A bond here is a distance within about 0.4 Å of the sum of two covalent radii.", "scale": "The calculation gives only differences, so each functional is made to match one measured line of each element, which no shift depends on: Cl 2p3/2 at 207.39 eV in HCl gas (as given by Beach, 1985); F 1s at 694.31 eV in HF gas (as given by Beach, 1985); Hf 4f7/2 at 14.2 eV from the Fermi level in hafnium (as given by the X-Ray Data Booklet), with HSE06 made to match r²SCAN on HfCl4 gas instead; O 1s at 539.9 eV in H2O gas (as given by Ozaki et al., 2016). ", "known_errors": "Our lab check was on OH, water and small molecules on oxides, half of them on TiO₂. r²SCAN missed 14 measured shifts between two lines of one element in one sample by 0.30 eV on average, or 11% of their mean size (HSE06 by 0.31 eV and PBEsol by 0.29 eV), and by 1.1 at most, and had the right sign in 14 of the 14 of 0.2 eV or more. It missed 4 distances between lines of unlike elements by 0.34 eV on average, or 0.16% (HSE06 by 0.26 eV and PBEsol by 0.53 eV), and by 0.5 at most. That met our own marks. It had no case like this one, with such a species on this sort of substrate, so these values' errors may be larger. A transition metal's own line in a compound is less sure: r²SCAN missed 6 measured shifts of Ti, Cr, Fe and Co between gases by 0.45 eV on average, or 18% (HSE06 by 0.30 eV). The scale of Hf is set in a metallic crystal, and carries over to other materials less well. On such scales r²SCAN's binding energies of gases were off from measurements by -0.1 to +0.1 eV for Sn, -1.2 to -0.3 eV for Ti, -1.1 to -0.3 eV for Cr, +0.3 to +0.4 eV for Fe and +0.2 to +0.9 eV for Co (at most 0.3%), and no other element was tested. A distance between such a line and another element's has that error too, and shifts between like compounds should be surer. On the molecules by which we chose the PAW files, r²SCAN's shifts differed on average from those of all-electron PySCF, whose whole core relaxes, by 0.09 eV for Cl (3%; 7 molecules; 0.03 eV in the final-state part alone), 0.03 eV for F (3%; 8 molecules; 0.01 eV in the final-state part alone), 0.04 eV for Hf (2%; 3 molecules; 0.25 eV in the final-state part alone) and 0.03 eV for O (2%; 8 molecules; 0.05 eV in the final-state part alone). In tests on a few insulators and semiconductors, a line moved by 0.03 eV on average and 0.16 at most with the holes twice as far apart, at the same coverage (21 holes, in PBEsol); by 0.03 eV on average and 0.10 at most with a thicker slab (9 holes, in PBEsol); by 0.01 eV on average and 0.08 at most with a finer k-mesh (15 holes, in PBEsol); by 0.03 eV on average and 0.13 at most with a cutoff of 600 eV and exact projectors (9 holes, in r²SCAN). Between our thin slabs of one compound, the distance of the substrate's own lines from each other varies by up to about 0.4 eV (0.7 in SrTiO₃). No shift of a surface species from a free molecule was checked against measurements, and such a one also has the error of the face's vacuum level. The lines are for this coverage, and include the field of the species in the other cells. In three PBEsol tests outside metals, a quarter of the coverage moved a line by 0.14 to 0.37 eV, or 14 to 27% of the species' change to the vacuum level. A line also depends on its structure: bonds 0.02 Å shorter moved one molecule's Hf 4f by 0.22 eV.", "substrate": {"about": "Its own lines are of a hole on one atom near the clean slab's middle, which is only 6 Å under its outermost atoms, moved by their initial-state shifts to the mean of that element's atoms there.", "binding_energy_eV": {"Hf 4f7/2": {"r²SCAN": 20.53, "HSE06": 20.5, "PBEsol": 20.19}, "O 1s": {"r²SCAN": 534.35, "HSE06": 534.35, "PBEsol": 534.51}}, "standard_deviation_of_those_atoms'_levels_in_r²SCAN_eV": {"Hf": 0.2, "O": 0.3}, "electronic_permittivity_in_the_slab's_middle_in_r²SCAN": 4.4, "change_of_the_vacuum_level_from_the_clean_face's_in_r²SCAN_eV": 0.83}, "lines": [{"line": "Cl 2p3/2", "atom": "Cl1", "which_is": "Cl in ClF3, bonded to 3 F, and to O of the surface", "atoms_like_it_with_itself": 1, "bond_lengths_ang": {"F": [1.75, 1.84, 1.85], "surface O": [1.95]}, "height_over_the_clean_face's_outermost_heavy_atom_ang": -0.7, "rerun": "So r²SCAN and HSE06 were run again from r²SCAN's own ground state, which stops sooner, with less of that transfer, and those are the values here. Where a transfer is real, the first value may be the better one. PBEsol's correction for the images takes the new dipole too. At first r²SCAN gave 207.78 eV.", "doubt": "Its energy was slow to settle, probably as electrons drifted into a level that the hole pulls down. So every functional's value may include some or all of that transfer, and a measured line may be split, or lie higher. ", "binding_energy_eV": {"r²SCAN": 208.09, "HSE06": 208.68, "PBEsol": 207.84}, "shifts": [{"from": "free ClF3's Cl bonded to 3 F", "eV": {"r²SCAN": -4.7, "HSE06": -4.44, "PBEsol": -4.73}, "initial-state_part_in_r²SCAN_eV": -2.01, "final-state_part_in_r²SCAN_eV": -2.69}], "in_r²SCAN": {"bader_charge_without_and_with_the_hole_e": [1.12, 1.1], "species'_gain_of_bader_electrons_with_the_hole": 0.55, "correction_for_the_hole's_images_already_included_eV": 2.59}}, {"line": "F 1s", "atom": "F2", "which_is": "F in ClF3, bonded to Cl, and to Hf of the surface", "atoms_like_it_with_itself": 1, "bond_lengths_ang": {"Cl": [1.84], "surface Hf": [2.37]}, "height_over_the_clean_face's_outermost_heavy_atom_ang": -1.3, "doubt": "Its energy was slow to settle, probably as electrons drifted into a level that the hole pulls down. So every functional's value may include some or all of that transfer, and a measured line may be split, or lie higher. ", "binding_energy_eV": {"r²SCAN": 689.05, "HSE06": 689.0, "PBEsol": 689.08}, "shifts": [{"from": "free ClF3's F bonded to Cl (the one at 692.36 eV in r²SCAN, 1.71 Å from its heavy neighbour)", "eV": {"r²SCAN": -3.3, "HSE06": -3.24, "PBEsol": -3.36}, "initial-state_part_in_r²SCAN_eV": -1.18, "final-state_part_in_r²SCAN_eV": -2.12}], "in_r²SCAN": {"bader_charge_without_and_with_the_hole_e": [-0.53, 0.02], "species'_gain_of_bader_electrons_with_the_hole": 0.26, "correction_for_the_hole's_images_already_included_eV": 2.62}}, {"line": "F 1s", "atom": "F3", "which_is": "F in ClF3, bonded to Cl", "atoms_like_it_with_itself": 2, "bond_lengths_ang": {"Cl": [1.75]}, "height_over_the_clean_face's_outermost_heavy_atom_ang": 1.0, "doubt": "Its energy was slow to settle, probably as electrons drifted into a level that the hole pulls down. So every functional's value may include some or all of that transfer, and a measured line may be split, or lie higher. ", "binding_energy_eV": {"r²SCAN": 688.56, "HSE06": 688.52, "PBEsol": 688.62}, "shifts": [{"from": "free ClF3's F bonded to Cl (the mean of 2 such atoms, at 693.56 eV in r²SCAN, which lie from 692.35 to 694.77)", "eV": {"r²SCAN": -5.0, "HSE06": -5.03, "PBEsol": -4.92}, "initial-state_part_in_r²SCAN_eV": -2.6, "final-state_part_in_r²SCAN_eV": -2.4}], "in_r²SCAN": {"bader_charge_without_and_with_the_hole_e": [-0.46, 0.08], "species'_gain_of_bader_electrons_with_the_hole": 0.46, "range_of_the_like_atoms'_initial-state_shifts_from_this_one_eV": [0.0, 0.27], "correction_for_the_hole's_images_already_included_eV": 2.78}}, {"line": "Hf 4f7/2", "atom": "Hf4", "which_is": "surface Hf bonded to 7 O, and to F of the species", "atoms_like_it_with_itself": 1, "bond_lengths_ang": {"O": "2.07 to 2.34", "species F": [2.37]}, "height_over_the_clean_face's_outermost_heavy_atom_ang": -3.7, "binding_energy_eV": {"r²SCAN": 21.1, "HSE06": 21.1, "PBEsol": 20.72}, "shifts": [{"from": "the substrate's own line", "eV": {"r²SCAN": 0.57, "HSE06": 0.6, "PBEsol": 0.53}, "initial-state_part_in_r²SCAN_eV": 0.58, "final-state_part_in_r²SCAN_eV": -0.01}], "in_r²SCAN": {"bader_charge_without_and_with_the_hole_e": [2.67, 2.81], "correction_for_the_hole's_images_already_included_eV": 2.38}}, {"line": "O 1s", "atom": "O5", "which_is": "surface O bonded to 3 Hf, and to Cl of the species", "atoms_like_it_with_itself": 1, "bond_lengths_ang": {"Hf": [2.23, 2.3, 2.37], "species Cl": [1.95]}, "height_over_the_clean_face's_outermost_heavy_atom_ang": -2.5, "binding_energy_eV": {"r²SCAN": 535.21, "HSE06": 535.17, "PBEsol": 535.35}, "shifts": [{"from": "the substrate's own line", "eV": {"r²SCAN": 0.86, "HSE06": 0.82, "PBEsol": 0.84}, "initial-state_part_in_r²SCAN_eV": 1.2, "final-state_part_in_r²SCAN_eV": -0.34}], "in_r²SCAN": {"bader_charge_without_and_with_the_hole_e": [-1.13, -0.74], "correction_for_the_hole's_images_already_included_eV": 2.58}}], "agreement_of_the_functionals": {"shifts_whose_sign_they_agree_on": 5, "shifts_whose_sign_they_disagree_on": 0, "their_mean_span": "0.13 eV, or 4% of the shifts' mean size"}, "clean_face's_top_atoms'_binding_energies_in_r²SCAN_eV": ["O bonded to H and 2 Hf, 2.6 Å deep: 535.39", "O bonded to H and 2 Hf, 1.3 Å deep: 536.52", "Hf bonded to 6 O, 3.3 Å deep: 20.79", "O bonded to H and Hf, 1.5 Å deep: 535.20", "Hf bonded to 7 O, 3.3 Å deep: 20.74", "O bonded to 3 Hf, 3.4 Å deep: 534.43", "O bonded to 4 Hf, 3.5 Å deep: 533.94", "O bonded to 4 Hf, 3.2 Å deep: 534.44"], "structure": {"about": "In Å, with z along the outward normal. The atoms with lines are numbered, and the rest of the species and the slab's nearest atoms follow.", "cell_ang": [[11.045, 0.0, 0.0], [-0.301, 10.819, 0.0], [0.0, 0.0, 24.0]], "atoms": ["Cl1 0.00 0.00 0.00", "F2 -1.71 -0.04 -0.68", "F3 -0.62 0.17 1.62", "Hf4 -1.45 -0.20 -3.03", "O5 0.54 -0.20 -1.87", "F 1.75 0.00 0.61", "H 2.40 1.41 -0.36", "H 2.43 -1.69 0.03", "O -2.12 -2.02 -2.28", "O -1.93 1.76 -2.51", "O -3.61 -0.04 -2.99", "O -0.04 1.07 -4.08", "O -2.15 -0.70 -5.03", "Hf 1.50 -2.10 -2.53", "O -0.11 -1.91 -3.89", "Hf 1.81 1.36 -3.13", "O 2.49 -0.67 -3.59", "O 2.70 1.83 -1.18", "O 2.46 -2.32 -0.70", "Hf -4.15 -2.13 -2.46", "Hf -4.16 -0.10 -5.09", "O -4.92 -1.13 -0.91", "Hf -1.06 3.08 -3.87", "Hf -3.93 2.17 -2.70", "Hf -1.32 -3.66 -3.26", "O -1.86 2.18 -5.60", "Hf -0.65 -1.94 -6.01", "O 0.78 3.23 -2.78", "O 0.26 -3.77 -2.04"]}, "run_times": ["the ground state of a slab in VASP, in PBEsol and then r²SCAN and then HSE06, with its answer to a field (109 atoms): 2,304 s on 16 vCPUs (Intel Xeon).", "a core hole of a slab in VASP, in PBEsol and then r²SCAN and then HSE06, 5 runs (109 atoms): 894 to 1,632 s each on 16 vCPUs (AMD EPYC, Intel Xeon).", "a core hole of a slab in VASP, in r²SCAN and then HSE06 (109 atoms): 1,441 s on 16 vCPUs (AMD EPYC)."]}